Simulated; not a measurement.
{"formula": "C4H9N9O5", "space_group": "P-1", "property": "spin–orbit splittings at the band edges", "method": {"name": "r²SCAN with spin–orbit coupling", "program": "dft", "known_error": "In our tests on 11 semiconductors with no atom heavier than tellurium, r²SCAN's split-off energies were typically 5% under the measured ones (in Carrier and Wei, arXiv:cond-mat/0403409), while its gaps are usually too narrow, and its spin splittings have had only one test against measurement (Sakano et al., arXiv:1205.3005)."}, "notes": ["The bands, and so the gap, were made self-consistent with spin–orbit coupling, with no atom moved.", "The crystal has an inversion, which with time reversal keeps every level twofold, so no band's spins are split.", "Coordinates of k are in the reciprocal axes of the conventional cell."], "caution": "The crystal's structure or ground state is in some doubt; see the notes after the results.", "structure": {"cell": {"a": 3.468, "b": 10.978, "c": 13.182, "alpha": 107.79, "beta": 94.51, "gamma": 98.25}, "sites": [["C", "2i", 0.0701, 0.1486, 0.3494], ["C", "2i", 0.1429, 0.2469, 0.4544], ["C", "2i", 0.3396, 0.3459, 0.6288], ["C", "2i", 0.4053, 0.7451, 0.0107], ["H", "2i", 0.1749, 0.4575, 0.1714], ["H", "2i", 0.1711, 0.6035, 0.0672], ["H", "2i", 0.2294, 0.4863, 0.8339], ["H", "2i", 0.2138, 0.524, 0.6076], ["H", "2i", 0.2573, 0.0848, 0.8925], ["H", "2i", 0.2967, 0.1089, 0.03], ["H", "2i", 0.3919, 0.7091, 0.8491], ["H", "2i", 0.3267, 0.1432, 0.5593], ["H", "2i", 0.4311, 0.7426, 0.1652], ["O", "2i", 0.0811, 0.1007, 0.1677], ["O", "2i", 0.1165, 0.0724, 0.7392], ["O", "2i", 0.2862, 0.9854, 0.5812], ["O", "2i", 0.4027, 0.2858, 0.2753], ["O", "2i", 0.471, 0.3708, 0.7241], ["N", "2i", 0.0704, 0.5496, 0.8791], ["N", "2i", 0.0938, 0.3669, 0.4715], ["N", "2i", 0.1203, 0.976, 0.6605], ["N", "2i", 0.1896, 0.1775, 0.2605], ["N", "2i", 0.2154, 0.4271, 0.578], ["N", "2i", 0.2811, 0.6766, 0.9076], ["N", "2i", 0.2895, 0.2291, 0.5476], ["N", "2i", 0.3135, 0.6967, 0.0878], ["N", "2i", 0.3914, 0.1353, 0.9679]], "relaxed_in": "r²SCAN+rVV10", "starting_structure": "a measured one from the Crystallography Open Database"}, "values": {"r²SCAN_gap_without_the_coupling_eV": 1.83, "r²SCAN_gap_with_the_coupling_eV": 1.83, "valence_top_at": "near k = (0.06, 0.42, −0.06)", "conduction_bottom_at": "zone-boundary point k = (0, 0, 0.5)", "valence_spin_splitting_meV": 0, "valence_spin_splitting_coefficient_α_eV_Å": 0, "conduction_spin_splitting_meV": 0, "conduction_spin_splitting_coefficient_α_eV_Å": 0}, "ground_state": {"method": "r²SCAN+rVV10", "program": "dft", "energy_above_hull_meV_per_atom": 368, "magnetic_order": "none"}, "notes_on_the_results": {"notes": ["Without the coupling, neither edge is a threefold level that lies clear of the other bands, so no split-off energy is given.", "The remaining notes are on the crystal's structure and ground state.", "In our tests on crystals of molecules, so narrow a gap in r²SCAN+rVV10 was typically 25 to 40% narrower than HSE06's, which may itself be too narrow."]}, "run_times": {"this_property": ["r²SCAN single point, 2 runs (54 atoms): 5 s (24 k-points) and 11 s (108 k-points) on 16 vCPUs (AMD EPYC).", "r²SCAN single point with band energies, 2 runs (54 atoms, 24 k-points): 16 s (bands at 106 k-points) and 16 s (bands at 30 k-points) on 16 vCPUs.", "r²SCAN+SOC single point with band energies (54 atoms, 24 k-points, with a search for the band edges over many further k-points): 84 s on 16 vCPUs (Intel Xeon).", "Together these used 35 vCPU-minutes."]}}